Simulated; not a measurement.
{"formula": "Ag2Cd3P10", "space_group": "R3m", "property": "point defect", "of": {"defect": "P vacancy", "site": ["P", "9b", 0.1773, 0.8227, 0.2408]}, "method": {"name": "DD-RSH-CAM supercell at one k-point, with the atoms held where r²SCAN left them after a search in PBEsol, and corrected for its size", "program": "VASP 6.6.1, with our DFT code for the band gap and the permittivities, our DFT code for the step to the valence-band top, and pydefect 0.10.1 for the correction", "known_error": "This sort of defect wasn't checked systematically, but donors' levels deeper than 0.1 eV were 0.4 eV from measured ones on average, and anion vacancies' 0.2 eV. Any check of this hybrid's levels against measurement, here or in the notes, used r²SCAN's step from the supercell's highest filled level to the valence-band top. None was repeated with the hybrid's own step, which is used here. That step is calculated in our DFT code, and is taken to be the same in VASP."}, "notes": ["The remaining notes are on the crystal's structure and ground state.", "The gap in r²SCAN is typically 20 to 30% too narrow, by our tests."], "caution": "Some of these results are doubtful; see the notes after them.", "structure": {"cell": {"a": 7.642, "c": 18.471}, "sites": [["Ag", "3a", 0, 0, 0], ["Ag", "3a", 0, 0, 0.4004], ["Cd", "9b", 0.1288, 0.8712, 0.8713], ["P", "3a", 0, 0, 0.5343], ["P", "9b", 0.1598, 0.8402, 0.7293], ["P", "9b", 0.1773, 0.8227, 0.2408], ["P", "9b", 0.1782, 0.8218, 0.3592]], "relaxed_in": "r²SCAN", "starting_structure": "a guess, made by putting other elements into another crystal's structure, and relaxing or resizing it with learned potentials"}, "values": {"host_band_gap_eV": 1.47, "stable_charges": [1, 0, -1], "transition_levels": [{"charges": "+1/0", "above_valence_band_eV": 1.02, "below_conduction_band_eV": 0.45}, {"charges": "0/-1", "above_valence_band_eV": 1.13, "below_conduction_band_eV": 0.34}]}, "ground_state": {"method": "r²SCAN", "program": "our DFT code", "energy_above_hull_meV_per_atom": 0, "magnetic_order": "none"}, "notes_on_the_results": {"notes": ["Charges from +3 to −1 were calculated, in a supercell of 60 atoms whose images lie 10.8 Å apart. There, at one mean-value k-point, away from Γ, VASP relaxed 16 defect structures with PBEsol, and then, with r²SCAN, the best at each charge that the defect held. A relaxation stops, often at its first step in the second functional, once it is predicted to gain under 4 meV more in the first or 8 meV in the second, and that gain is counted. One that runs out of steps may have up to 50 meV left. The size correction (after Kumagai and Oba) uses a static permittivity of 12.7 to 12.9 by axis. Of three sites it is on the one that is lowest at a charge of +1, by 0.01 and 0.01 eV in PBEsol. Its other charges were started only there, and on another site its levels may differ. Of the four sites that P has, only three were calculated.", "VASP then ran DD-RSH-CAM on three of the defect's structures and on the perfect cell, with the atoms held. Those are the states that were stable in r²SCAN or might become so, and the hybrid hasn't tested any other charge. The valence-band top is the perfect cell's highest level, moved by DD-RSH-CAM's own step from its k-point to the true top, and the gap of 1.5 eV is DD-RSH-CAM's by our DFT code. The step from the perfect cell's highest filled level to the valence-band top is 0.26 eV, by two DD-RSH-CAM runs in our DFT code on r²SCAN's structures: the perfect supercell at its one k-point, and the crystal's own cell on a k-mesh. Having only one k-point shifts that level, usually downwards through the exact exchange, and counting the step from it cancels that error. DD-RSH-CAM's share of exact exchange falls from 100% at short range to 9% at long range, which is the inverse of the crystal's electronic permittivity, and is half way between at 0.4 Å.", "As the Fermi level rises through the gap, the defect's charge goes from +1 to 0, then −1. (+1/0) lies 1.02 eV above the valence-band top and 0.45 eV below the conduction-band bottom. (0/−1) lies 1.13 eV above the valence-band top and 0.34 eV below the conduction-band bottom.", "Counting from the valence-band top, the study from r²SCAN's energies, in HSE06's gap of 1.5 eV, has (+1/0) at 0.89 eV; (0/−1) at 1.14 eV. That puts (+1/0) 0.64 eV and (0/−1) 0.38 eV below HSE06's conduction-band bottom.", "At a charge of +1, its 2 nearest P (at first 2.19 Å away) move by 0.4 to 0.6 Å inwards, and its 2 nearest Cd (at first 2.63 Å away) move about 0.25 Å outwards, and two P have formed a bond of 2.39 Å. At a charge of 0, with one unpaired electron and 60% of the atoms' spin on two P, its 2 nearest P (at first 2.19 Å away) move about 0.25 Å inwards, and its 2 nearest Cd (at first 2.63 Å away) move about 0.2 Å outwards. At a charge of −1, its 2 nearest P (at first 2.19 Å away) move about 0.2 Å inwards, and its 2 nearest Cd (at first 2.63 Å away) move about 0.1 Å outwards.", "The charge 0 is stable by only 0.05 eV, which is within this method's error, so it may not be stable at all."]}, "run_times": {"this_property": ["Our DFT code, r²SCAN DFPT permittivity and Born charges with their ground state (15 atoms, 4×4×4 k-mesh, further k-points of its own for the field's response): 2.1 min on 16 vCPUs (Intel Xeon).", "Our DFT code, RPA@r²SCAN dielectric matrix at one q-point with its ground state (15 atoms, 1 k-point, 1,299 empty bands, 150 eV screening cutoff): 19 s on 16 vCPUs (Intel Xeon).", "Our DFT code, DD-RSH-CAM single point (15 atoms, 4×4×4 k-mesh): 3.6 min on 16 vCPUs (Intel Xeon).", "Our DFT code, DD-RSH-CAM's screened stand-in single point with band energies (15 atoms, 4×4×4 k-mesh, bands at 1 k-point): 1.9 min on 16 vCPUs (Intel Xeon).", "Our DFT code, r²SCAN single point (15 atoms, 3×3×3 k-mesh): 4 s on 4 vCPUs (AMD EPYC).", "Our DFT code, HSE06 single point with band energies (15 atoms, 4×4×4 k-mesh, bands at 1 k-point): 99 s on 16 vCPUs (Intel Xeon).", "Our DFT code, r²SCAN single point with band energies (15 atoms, 4×4×4 k-mesh, bands at 4 k-points): 8 s on 4 vCPUs (AMD EPYC).", "Our DFT code, r²SCAN DFPT Γ-point phonons, permittivity and Born charges with their ground state (15 atoms, 4×4×4 k-mesh, further k-points of its own for the field's response): 64 s on 16 vCPUs (Intel Xeon).", "pydefect, finite-size charge corrections, 17 runs: 2 to 3 s each on 4 vCPUs, summing to 37 s.", "Our DFT code, DD-RSH-CAM single point of the perfect supercell for the step to the valence-band top (60 atoms, 1 k-point): 34 s on 16 vCPUs (Intel Xeon).", "Our DFT code, DD-RSH-CAM single point with band edges for the step to the valence-band top (15 atoms, 64 k-points): 59 s on 16 vCPUs (Intel Xeon).", "Its runs, timed or not, include those on the perfect crystal, and the semilocal search for the defect's structures."]}}